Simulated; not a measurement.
{"formula": "Eu2(CO3)3", "space_group": "C2", "property": "effective masses", "method": {"name": "r²SCAN without spin–orbit coupling or phonons, as the bare bands' conductivity masses, averaged over each edge's carriers at 300 K", "program": "The DFT code and BoltzTraP2 26.3.1"}, "notes": ["A carrier's mass is the harmonic mean over directions.", "The distance to the next band is the least at one k-point, among the states within 0.1 eV of the edge.", "A density-of-states mass is that of one band with both spins which would hold as many carriers.", "Spin–orbit coupling on its heavy atoms can change the masses markedly.", "The moments are held in their order, which a real crystal may have lost at 300 K. Another order, even of nearly the same energy, can halve or double a heavy mass.", "Values are capped at 50 mₑ. A heavier mass is only rough, and the interpolation's noise can make it far too light.", "Coordinates of k are in the reciprocal axes of the conventional cell.", "The remaining notes are on the crystal's structure and ground state.", "r²SCAN puts Eu's filled 4f levels too high, which narrows the gap of a compound of divalent Eu or closes it, and its volume can be 5% too small. It also binds trivalent Eu too weakly, by about 0.6 eV for each Eu atom beyond its usual error, in our test against measurement.", "Beside the open 4f shell of trivalent Ce, Eu or Yb, the gap in r²SCAN usually opens at the 4f levels, and was 4 to 8 times too narrow in our tests on five oxides.", "r²SCAN can choose the wrong magnetic order, or give one to a crystal that really has none."], "caution": "Some of these results are doubtful; see the notes after them.", "structure": {"cell": {"a": 13.096, "b": 9.282, "c": 9.263, "beta": 134.79}, "sites": [["Eu", "4c", 0.0273, 0, 0.2516], ["Eu", "4c", 0.0273, 0.4476, 0.3047], ["C", "2a", 0, 0.3088, 0], ["C", "2b", 0, 0.1419, 0.5], ["C", "4c", 0.1658, 0.7244, 0.4057], ["C", "4c", 0.2492, 0.4778, 0.8331], ["O", "2a", 0, 0.4472, 0], ["O", "2b", 0, 0.0027, 0.5], ["O", "4c", 0.0073, 0.2423, 0.1275], ["O", "4c", 0.0135, 0.2079, 0.6334], ["O", "4c", 0.0277, 0.7266, 0.2766], ["O", "4c", 0.129, 0.9714, 0.1095], ["O", "4c", 0.1309, 0.4861, 0.646], ["O", "4c", 0.2308, 0.604, 0.4606], ["O", "4c", 0.2329, 0.8445, 0.4751], ["O", "4c", 0.2466, 0.4764, 0.9693]], "relaxed_in": "r²SCAN", "starting_structure": "a guess, made by putting other elements into another crystal's structure, and relaxing or resizing it with learned potentials"}, "values": {"electron_mass_mₑ": 37, "electron_masses_by_direction_mₑ": {"at 18° from the normal to the ab plane": 20, "at 18° from a": 49, "along b": "over 50"}, "electron_density_of_states_mass_mₑ": 13, "effective_density_of_conduction_states_at_300_K_per_cm3": 1.2e+21, "conduction_bottom_at": "near k = (0.66, 0, −0.59)", "distance_to_the_next_conduction_band_of_its_spin_eV": 0.0, "distance_to_the_conduction_bottom_of_the_other_spin_eV": 4.0, "hole_mass_mₑ": 10, "hole_masses_by_direction_mₑ": {"at 17° from a": 6.4, "along b": 13, "at 17° from the normal to the ab plane": 16}, "hole_density_of_states_mass_mₑ": 4.8, "effective_density_of_valence_states_at_300_K_per_cm3": 2.6e+20, "valence_top_at": "Γ", "distance_to_the_next_valence_band_of_its_spin_eV": 0.02, "distance_to_the_valence_top_of_the_other_spin_eV": 0.42}, "ground_state": {"method": "r²SCAN", "program": "dft", "energy_above_hull_meV_per_atom": 0, "magnetic_order": "ferromagnetic", "kind_of_order_is_decided_in_this_method": false}, "notes_on_the_results": {"notes": ["Electrons, whose edge lies at a point near k = (0.66, 0, −0.59): 20.2 mₑ at 18° from the normal to the ab plane, 49.2 at 18° from a and 90 along b, with a harmonic mean of 37.0. Their density-of-states mass, that of one band with both spins which would hold as many carriers as all their valleys do, is 13.0 mₑ. At the edge's own wavevector, the next band of its spin lies 0.08 eV higher. Among the states within 0.1 eV of the edge, that vertical distance falls to zero. The other spin's edge lies about 4.00 eV higher.", "HSE06 puts the conduction bottom at zone-boundary point k = (1, 0, −0.5), so the electrons' masses may differ from these.", "The gap of these bands, 0.29 eV, is well under HSE06's, 3.08, so their edges may be other states than the real ones, or have other shapes.", "The remaining notes are on the crystal's structure and ground state.", "The crystal's relaxation began in space group I2_13 with 28 atoms in the primitive cell, and didn't keep that symmetry.", "Its Eu has a moment of about 6 μB, which marks it as trivalent, or nearly so. The real trivalent ion has no moment in its ground state, since its orbital moment, which is left out here, cancels its spin. r²SCAN also puts its one empty majority-spin 4f level at or just above the Fermi level, which closes any real gap or makes it far too narrow.", "The magnetic order is undecided, since an order that lay near or below parallel spins in rougher runs has no final run on this structure."], "on_the_method": {"known_error": "We have no test on magnets or on bands as narrow as its electrons' and holes', whose masses depend strongly on the functional, and whose real carriers often hop as small polarons."}}, "run_times": {"this_property": ["r²SCAN single point with band energies, 6 runs (28 atoms, 105 k-points, spin-polarised): from 65 s (bands at 1 k-point) to 5.1 min (bands at 274 k-points) on 16 vCPUs (Intel Xeon), summing to 18 min.", "BoltzTraP2, band interpolation and Boltzmann transport (28 atoms, 13 bands, 278 irreducible k-points): 8 s on 4 vCPUs (AMD EPYC).", "Together these used 4.9 vCPU-hours."]}}